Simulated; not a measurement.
{"formula": "In7GeIrO8", "space_group": "F-43m", "property": "second-order optical susceptibility", "method": {"name": "r²SCAN perturbation theory to third order, for the electrons at low frequency with the ions held", "program": "The DFT code, with our own scripts for the figures over directions", "known_error": "In our tests on CdTe, ZnGeP₂, GaAs and ZnO, whose gaps in r²SCAN are under 1.5 eV, the largest entries were 1.2, 1.2, 1.35 and 3.2 times those measured with infrared light (ZnO's by Zu et al., arXiv:2304.14532), and a smaller entry was far rougher."}, "notes": ["The response has local fields but no excitons, and keeps r²SCAN's own gap, which is about 0.8 eV on its k-mesh, though a mesh can miss the band edges.", "d is half of χ⁽²⁾, in Voigt's notation with x, y and z along a, b and c. Symmetry, and Kleinman's at low frequency, gives the entries that aren't listed, and all change sign in the inverted crystal.", "A powder's d is Kurtz and Perry's root mean square over orientations, which ignores phase matching. The largest d is a size, without its sign.", "Miller's ratio is the powder's d over the cube of the mean linear susceptibility.", "A direction in square brackets is a lattice vector's.", "The values leave out spin–orbit coupling.", "The remaining notes are on the crystal's structure and ground state.", "The gap of an oxide of Zn, Cd, In or tetravalent Sn in r²SCAN is often half the real one."], "values": {"powder_d_pm_per_V": 40.7, "largest_d_with_pump_and_harmonic_polarised_alike_pm_per_V": 55.6, "light_polarised_for_that_d": "along [111]", "d_pm_per_V": {"d14": 48.1}, "refractive_index": 2.621, "miller_ratio_pm_per_V": 0.201}, "structure": {"cell": {"a": 10.162}, "sites": [["In", "4a", 0, 0, 0], ["In", "24g", 0.5007, 0.25, 0.25], ["Ge", "4b", 0.5, 0.5, 0.5], ["Ir", "4c", 0.25, 0.25, 0.25], ["O", "16e", 0.6011, 0.6011, 0.6011], ["O", "16e", 0.8796, 0.8796, 0.8796]], "relaxed_in": "r²SCAN", "starting_structure": "a calculated one from the Materials Project"}, "ground_state": {"method": "r²SCAN", "program": "dft", "energy_above_hull_meV_per_atom": 0, "magnetic_order": "none"}, "run_times": {"this_property": ["r²SCAN DFPT Raman tensors and χ⁽²⁾ with their ground state (17 atoms, 4×4×4 k-mesh, 8×8×8 k-mesh for the density and further k-points of its own for the field's response): 8.4 min on 16 vCPUs (AMD EPYC)."]}}